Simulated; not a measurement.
{"formula": "Ba4ZrRu3O12", "space_group": "R-3m", "property": "infrared spectrum", "method": {"name": "r²SCAN, from the harmonic vibrations at Γ and the Born charges, with those charges from Berry phases, and with the electronic permittivity in PBEsol+U (U = 3.5 eV on Ru)", "program": "dft", "known_error": "In our tests of r²SCAN on 200 measured infrared and Raman lines of 41 crystals, half of the frequencies were within 1.6% and nine in ten within 7%, soft ones worst, but no intensity was compared with a measurement; none of those tests was on a magnet."}, "notes": ["By symmetry, the optical modes are 7A1g + 9Eg, seen in Raman spectra alone; 8A2u + 10Eu, seen in infrared spectra alone; and 2A1u + 2A2g, seen in neither.", "Only a few kinds of bond are examined in naming a mode's motion, so it may also stretch others.", "The magnetic order has less symmetry than the atoms, and the modes are averaged over its domains, so any splitting that it causes is left out.", "The lines are at their harmonic, transverse frequencies. Stability away from Γ wasn't calculated. Intensities are areas, averaged over directions and for a mole of the formula as it's written. A relative one has the largest as 100, and is null where symmetry forbids the line. Brackets give the direction of the field that is absorbed. Only the main shares of the kinetic energy are given.", "The remaining notes are on the crystal's structure and ground state.", "r²SCAN can choose the wrong magnetic order, or give one to a crystal that really has none."], "caution": "Some of these results are doubtful; see the notes after them.", "values": {"infrared_active_lines": 18, "strongest_line_cm-1": 500, "its_intensity_km_per_mol": 15494, "total_intensity_km_per_mol": 51675, "highest_polar_longitudinal_frequency_cm-1": 788, "lines": [{"frequency_cm-1": 69, "symmetry": "A2u (∥ c)", "relative_intensity": 5, "raman_active": false, "kinetic_energy": "Ba 69%, Ru 17%"}, {"frequency_cm-1": 81, "symmetry": "Eg", "relative_intensity": null, "raman_active": true, "kinetic_energy": "Ba 61%, O 25%"}, {"frequency_cm-1": 81, "symmetry": "Eu (⊥ c)", "relative_intensity": 0, "raman_active": false, "kinetic_energy": "Ba 82%"}, {"frequency_cm-1": 81, "symmetry": "A1g", "relative_intensity": null, "raman_active": true, "kinetic_energy": "Ba 100%"}, {"frequency_cm-1": 92, "symmetry": "A1g", "relative_intensity": null, "raman_active": true, "kinetic_energy": "Ba 99%"}, {"frequency_cm-1": 96, "symmetry": "A2u (∥ c)", "relative_intensity": 2, "raman_active": false, "kinetic_energy": "Ba 79%"}, {"frequency_cm-1": 101, "symmetry": "Eg", "relative_intensity": null, "raman_active": true, "kinetic_energy": "Ba 81%, O 15%"}, {"frequency_cm-1": 104, "symmetry": "A2g", "relative_intensity": null, "raman_active": false, "kinetic_energy": "O 100%"}, {"frequency_cm-1": 123, "symmetry": "Eu (⊥ c)", "relative_intensity": 7, "raman_active": false, "kinetic_energy": "Ba 48%, Ru 33%, O 18%"}, {"frequency_cm-1": 124, "symmetry": "Eg", "relative_intensity": null, "raman_active": true, "kinetic_energy": "Ba 56%, O 36%"}, {"frequency_cm-1": 134, "symmetry": "Eu (⊥ c)", "relative_intensity": 0, "raman_active": false, "kinetic_energy": "O 44%, Ru 28%, Ba 20%"}, {"frequency_cm-1": 193, "symmetry": "Eg", "relative_intensity": null, "raman_active": true, "kinetic_energy": "O 70%, Ru 29%"}, {"frequency_cm-1": 213, "symmetry": "A1u", "relative_intensity": null, "raman_active": false, "kinetic_energy": "O 100%"}, {"frequency_cm-1": 222, "symmetry": "A2g", "relative_intensity": null, "raman_active": false, "kinetic_energy": "O 100%"}, {"frequency_cm-1": 229, "symmetry": "A2u (∥ c)", "relative_intensity": 31, "raman_active": false, "kinetic_energy": "Zr 83%"}, {"frequency_cm-1": 244, "symmetry": "A1g", "relative_intensity": null, "raman_active": true, "kinetic_energy": "Ru 71%, O 29%"}, {"frequency_cm-1": 249, "symmetry": "Eu (⊥ c)", "relative_intensity": 11, "raman_active": false, "kinetic_energy": "O 54%, Zr 39%"}, {"frequency_cm-1": 256, "symmetry": "A2u (∥ c)", "relative_intensity": 80, "raman_active": false, "kinetic_energy": "O 73%, Ru 25%"}, {"frequency_cm-1": 269, "symmetry": "Eu (⊥ c)", "relative_intensity": 8, "raman_active": false, "kinetic_energy": "O 40%, Zr 36%, Ru 24%"}, {"frequency_cm-1": 282, "symmetry": "A1u", "relative_intensity": null, "raman_active": false, "kinetic_energy": "O 100%"}, {"frequency_cm-1": 300, "symmetry": "Eu (⊥ c)", "relative_intensity": 8, "raman_active": false, "kinetic_energy": "O 65%, Ru 34%"}, {"frequency_cm-1": 311, "symmetry": "Eg", "relative_intensity": null, "raman_active": true, "kinetic_energy": "O 70%, Ru 30%"}, {"frequency_cm-1": 340, "symmetry": "Eu (⊥ c)", "relative_intensity": 0, "raman_active": false, "kinetic_energy": "O 89%"}, {"frequency_cm-1": 348, "symmetry": "A2u (∥ c)", "relative_intensity": 3, "raman_active": false, "kinetic_energy": "Ru 55%, O 45%"}, {"frequency_cm-1": 359, "symmetry": "Eg", "relative_intensity": null, "raman_active": true, "kinetic_energy": "O 99%"}, {"frequency_cm-1": 380, "symmetry": "A1g", "relative_intensity": null, "raman_active": true, "kinetic_energy": "O 92%"}, {"frequency_cm-1": 416, "symmetry": "Eu (⊥ c)", "relative_intensity": 0, "raman_active": false, "kinetic_energy": "O 89%", "motion": "stretches Ru–O"}, {"frequency_cm-1": 431, "symmetry": "Eg", "relative_intensity": null, "raman_active": true, "kinetic_energy": "O 98%", "motion": "stretches Ru–O"}, {"frequency_cm-1": 433, "symmetry": "A2u (∥ c)", "relative_intensity": 4, "raman_active": false, "kinetic_energy": "O 55%, Ru 44%", "motion": "stretches Ru–O"}, {"frequency_cm-1": 454, "symmetry": "A1g", "relative_intensity": null, "raman_active": true, "kinetic_energy": "O 86%", "motion": "stretches Ru–O"}, {"frequency_cm-1": 500, "symmetry": "A2u (∥ c)", "relative_intensity": 100, "raman_active": false, "kinetic_energy": "O 87%", "motion": "stretches Ru–O"}, {"frequency_cm-1": 523, "symmetry": "Eg", "relative_intensity": null, "raman_active": true, "kinetic_energy": "O 88%", "motion": "stretches Ru–O"}, {"frequency_cm-1": 530, "symmetry": "Eu (⊥ c)", "relative_intensity": 60, "raman_active": false, "kinetic_energy": "O 82%, Ru 18%", "motion": "stretches Ru–O"}, {"frequency_cm-1": 568, "symmetry": "Eu (⊥ c)", "relative_intensity": 2, "raman_active": false, "kinetic_energy": "O 94%", "motion": "stretches Ru–O"}, {"frequency_cm-1": 592, "symmetry": "Eg", "relative_intensity": null, "raman_active": true, "kinetic_energy": "O 99%", "motion": "stretches Ru–O and Zr–O"}, {"frequency_cm-1": 628, "symmetry": "A2u (∥ c)", "relative_intensity": 12, "raman_active": false, "kinetic_energy": "O 98%", "motion": "stretches Ru–O"}, {"frequency_cm-1": 632, "symmetry": "A1g", "relative_intensity": null, "raman_active": true, "kinetic_energy": "O 96%", "motion": "stretches Ru–O"}, {"frequency_cm-1": 800, "symmetry": "A1g", "relative_intensity": null, "raman_active": true, "kinetic_energy": "O 97%", "motion": "stretches Ru–O and Zr–O"}]}, "structure": {"cell": {"a": 5.809, "c": 28.891}, "sites": [["Ba", "6c", 0, 0, 0.129], ["Ba", "6c", 0, 0, 0.2865], ["Zr", "3a", 0, 0, 0], ["Ru", "3b", 0, 0, 0.5], ["Ru", "6c", 0, 0, 0.4127], ["O", "18h", 0.1553, 0.8447, 0.4556], ["O", "18h", 0.1633, 0.8367, 0.6256]], "relaxed_in": "r²SCAN", "starting_structure": "a calculated one from the Materials Project"}, "ground_state": {"method": "r²SCAN", "program": "dft", "energy_above_hull_meV_per_atom": 0, "magnetic_order": "antiferromagnetic", "kind_of_order_is_decided_in_this_method": false}, "notes_on_the_results": {"notes": ["HSE06 gave no electronic permittivity. The electrons, or their response, did not reach self-consistency. So PBEsol stood in for HSE06, with a U of 3.5 eV on Ru. In our tests PBEsol+U's value was 8 to 34% above HSE06's in seven magnets, and 81% in one with a narrow gap, so it doesn't compare well with another crystal's in HSE06.", "The Born charges, as means over directions and each element's atoms, are 2.85 for Ba, 11.67 for Zr, 3.45 for Ru and −2.79 for O. A line's dipole needn't follow from the mean Born charges, since their principal values run from 0.84 to 4.31 for Ba, from 7.80 to 19.41 for Zr, from −0.47 to 5.44 for Ru and from −9.74 to 0.71 for O.", "The remaining notes are on the crystal's structure and ground state.", "The magnetic order is undecided, since the states that were compared may fill their orbitals differently.", "Without a U, the gap in r²SCAN of a compound with moments on an open d shell can be several times too narrow.", "The ground state leaves out spin–orbit coupling, which is strong on Ru, and can change or remove the moments, and with them the order and any gap."]}, "run_times": {"this_property": ["r²SCAN finite-difference Γ-point phonons with their ground state (40 atoms, 80 k-points, spin-polarised): 2.8 h on 16 vCPUs (AMD EPYC).", "r²SCAN single point with Berry-phase polarisation, 37 runs (40 atoms, 112 k-points, spin-polarised): 5.9 to 13 min each on 16 vCPUs, summing to 6.0 h.", "HSE06 single point (40 atoms, 18 k-points, spin-polarised): 2.0 min on 16 vCPUs (AMD EPYC).", "HSE06 DFPT permittivity and Born charges with their ground state, stopped by an error, 2 runs (40 atoms, 18 k-points, spin-polarised): 24 to 25 min each on 32 vCPUs (AMD EPYC).", "PBEsol+U single point, 2 runs (40 atoms, 16 k-points, spin-polarised): 37 to 46 s each on 4 vCPUs (AMD EPYC).", "PBEsol+U single point (40 atoms, 80 k-points, spin-polarised): 78 s on 16 vCPUs (AMD EPYC).", "PBEsol+U search for the lowest filling of the orbitals (40 atoms, 9 k-points, spin-polarised, light settings): 8.8 min on 4 vCPUs (AMD EPYC).", "PBEsol+U single point with band energies, 3 runs (40 atoms, 80 k-points, spin-polarised): from 70 s (bands at 34 k-points) to 2.4 min (bands at 96 k-points) on 16 vCPUs (AMD EPYC), summing to 4.8 min.", "PBEsol+U DFPT permittivity and Born charges with their ground state (40 atoms, 80 k-points, 96-point k-mesh for the field's response in a reduced basis, spin-polarised): 25 min on 32 vCPUs (AMD EPYC).", "Together these used 184 vCPU-hours."]}}